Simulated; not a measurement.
{"formula": "Bi3AsSe2", "space_group": "C2/c", "property": "band gap", "method": {"name": "HSE06, without phonons or spin–orbit coupling, but for the values that name the coupling", "program": "dft", "known_error": "In our tests HSE06 closed several narrow gaps, of up to 0.3 eV, and an optical one of 0.75 eV. A zero can also be false where the real crystal has a lower symmetry."}, "notes": ["The calculation keeps the crystal's symmetry, so it could miss a gap that needs orbitals or charges to order, or atoms to pair."], "caution": "The crystal's structure or ground state is in some doubt; see the notes after the results.", "values": {"band_gap_eV": 0.0, "band_gap_with_spin_orbit_eV": 0.0}, "structure": {"cell": {"a": 6.968, "b": 13.871, "c": 7.427, "beta": 113.91}, "sites": [["Bi", "4c", 0.25, 0.25, 0], ["Bi", "8f", 0.2392, 0.0779, 0.4997], ["As", "4e", 0, 0.9184, 0.25], ["Se", "4e", 0, 0.2452, 0.25], ["Se", "4e", 0, 0.584, 0.25]], "relaxed_in": "r²SCAN+rVV10", "starting_structure": "a calculated one from the Alexandria database"}, "ground_state": {"method": "r²SCAN+rVV10", "program": "dft", "energy_above_hull_meV_per_atom": 125, "band_gap_eV": 0.0, "band_gap_with_spin_orbit_eV": 0.0, "magnetic_order": "none"}, "notes_on_the_results": {"notes": ["When HSE06 is made self-consistent with spin–orbit coupling, there is still no gap.", "The remaining notes are on the crystal's structure and ground state.", "Started from a learned potential's guess instead, DFT relaxes the crystal into another form, with space group C2/c and 27.38 Å³ per atom, which is 6 meV per atom lower, and which the energy above the hull doesn't count."]}, "run_times": {"this_property": ["HSE06 single point with band energies (12 atoms, 60 k-points, bands at 10 k-points): 5.7 min on 16 vCPUs (AMD EPYC).", "r²SCAN+SOC single point with band energies (12 atoms, 108 k-points, with a search for the band edges over many further k-points): 39 s on 16 vCPUs (AMD EPYC).", "HSE06+SOC single point with band energies (12 atoms, 60 k-points, bands at 4 k-points): 7.3 min on 16 vCPUs (AMD EPYC).", "r²SCAN single point, 2 runs (12 atoms): 10 s (36 k-points) and 38 s (7×7×7 k-mesh) on 4 vCPUs (Intel Xeon 6975P-C).", "r²SCAN single point with band energies (12 atoms, 180 k-points, bands at 235 k-points): 30 s on 16 vCPUs (AMD EPYC).", "Together these used 3.8 vCPU-hours."]}}